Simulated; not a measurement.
{"formula": "Na3Al2(PO4)2F3", "space_group": "Cmc2_1", "property": "effective masses", "method": {"name": "r²SCAN without spin–orbit coupling or phonons, as the bare bands' conductivity masses, averaged over each edge's carriers at 300 K", "program": "The DFT code and BoltzTraP2 26.3.1", "known_error": "In our tests against HSE06 with spin–orbit coupling, r²SCAN's mean masses were 8% off for the electrons of 12 semiconductors and 13% off for the holes of nine, which were mostly too light."}, "notes": ["A carrier's mass is the harmonic mean over directions.", "The distance to the next band is the least at one k-point, among the states within 0.1 eV of the edge.", "Values are capped at 50 mₑ. A heavier mass is only rough, and the interpolation's noise can make it far too light.", "Coordinates of k are in the reciprocal axes of the conventional cell.", "The remaining notes are on the crystal's structure and ground state.", "The gap in r²SCAN is typically 20 to 30% too narrow, by our tests."], "structure": {"cell": {"a": 10.373, "b": 8.785, "c": 8.77}, "sites": [["Na", "4a", 0, 0.025, 0], ["Na", "4a", 0, 0.2734, 0.2321], ["Na", "4a", 0, 0.3745, 0.8582], ["Al", "8b", 0.1788, 0.2542, 0.5163], ["P", "8b", 0.2466, -0.0022, 0.7615], ["O", "8b", 0.1604, 0.0953, 0.6595], ["O", "8b", 0.158, 0.1034, 0.3589], ["O", "8b", 0.1611, 0.3987, 0.6684], ["O", "8b", 0.1654, 0.4049, 0.3634], ["F", "4a", 0, 0.2522, 0.5087], ["F", "8b", 0.1451, 0.2451, 0.0177]], "relaxed_in": "r²SCAN", "starting_structure": "a calculated one from the Materials Project"}, "values": {"electron_mass_mₑ": 0.54, "electron_masses_by_direction_mₑ": {"along a": 0.52, "along b": 0.55, "along c": 0.56}, "electron_density_of_states_mass_mₑ": 0.54, "effective_density_of_conduction_states_at_300_K_per_cm3": 9.9e+18, "conduction_bottom_at": "Γ", "distance_to_the_next_conduction_band_eV": 1.68, "hole_mass_mₑ": 2.7, "hole_masses_by_direction_mₑ": {"along c": 1.8, "along b": 1.9, "along a": "over 50"}, "hole_density_of_states_mass_mₑ": 4.9, "effective_density_of_valence_states_at_300_K_per_cm3": 2.7e+20, "valence_top_at": "zone-boundary point k = (1, 0, 0)", "distance_to_the_next_valence_band_eV": 0.27}, "ground_state": {"method": "r²SCAN", "program": "dft", "energy_above_hull_meV_per_atom": 6, "magnetic_order": "none"}, "notes_on_the_results": {"notes": ["Holes, whose edge lies at the zone-boundary point k = (1, 0, 0): 1.84 mₑ along c, 1.85 along b and 120 along a, with a harmonic mean of 2.74. Their density-of-states mass, with all bands and valleys, is 4.87 mₑ. At the edge's own wavevector, the next band lies 0.52 eV lower. Among the states within 0.1 eV of the edge, that vertical distance falls to about 0.27 eV."]}, "run_times": {"this_property": ["r²SCAN single point with band energies, 6 runs (36 atoms, 32 k-points): from 13 s (bands at 9 k-points) to 3.3 min (bands at 320 k-points) on 16 vCPUs (Intel Xeon), summing to 9.0 min.", "BoltzTraP2, band interpolation and Boltzmann transport (36 atoms, 5 bands, 441 irreducible k-points): 9 s on 4 vCPUs (Intel Xeon).", "Together these used 2.4 vCPU-hours."]}}